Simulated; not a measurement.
{"step": "cyclo[C(CH(CH3)2)CHCH2C(CH3)CHCH]* → cymene* + H*", "abbreviations": {"cymene": "p-cymene, C10H14"}, "face": "Ru(10-11)", "about": "Part of a network of reactions for the thermal atomic layer deposition of Ru on itself. The slab was cut from the crystal at rev-vdW-DF2's lattice (a = 2.711, c = 4.276 Å), and is 6.5 Å thick, with its lowest 50% of atoms held. In rev-vdW-DF2 its surface energy is 10% above that of the lowest face that was tried, (0001). In rev-vdW-DF2's tests of this slab with Cl, CO and an adatom, a finer k-mesh than the energies' moved an energy of adsorption by up to 0.02 eV (1.0%), a wider cell (where the site was the same) by 0.008 eV (0.4%), and more held layers by 0.09 eV (4.8%), where the percentages are of those energies' mean size.", "method": "Plane-wave PAW DFT in our DFT code. rev-vdW-DF2 made the structures and vibrations, from starts that learned potentials proposed, and r²SCAN+rVV10, optB88-vdW and RPBE are single points on those structures. optB88-vdW is close kin to rev-vdW-DF2, so their agreement shows little, and RPBE has no dispersion, so it binds large fragments too weakly. A star marks what is adsorbed. Each fragment is alone in its cell on a clean face, where a film that grows is crowded and rough. Energies are electronic, with no zero-point energy unless they say so. The slab is Ru96, with its lowest 48 atoms held, in a cell of 1.59 nm² by 25 Å, with a dipole correction. Its k-mesh is 2×2 shifted for structures and 2×2 shifted for energies, which are extrapolated from a Gaussian smearing of 0.2 eV. Each energy had a search for lower electronic states. rev-vdW-DF2's also tested for a magnet, and the other methods have spin only where it found one. Wavenumbers are with the slab held still, so by the reduced mass the stretch of a bond to one of its atoms is too low, by up to about half where that atom is much the lighter. Reactants and products are each at their lowest found, and apart, from runs that aren't among those timed here. Atoms count as bonded within 1.22 times the sum of their covalent radii plus 0.1 Å, and hollows of different stacking aren't told apart.", "search": "The learned potential PET-MAD began 18 scans and 40 guesses with the bonds half made, and refined the lowest, which it also tried at 24 other places. Another learned potential climbed from 32 copies of the lowest tops. DFT tried 3 of the lowest paths, and a lower one may exist. Moves between sites and conformers are taken to be faster than the step. One calculator jumped between all these structures, which is the likely cause of any warning on its trajectory's energy.", "known_errors": ["Against 15 barriers of small molecules on Ru, Rh, Ir and NiAl, derived from measurements (three are those of functionals that match molecular beams, one of them RPBE), the mean absolute error was 0.41 eV (46% of the mean size) in rev-vdW-DF2, 0.50 (55%) in r²SCAN+rVV10, 0.35 (39%) in optB88-vdW and 0.16 (18%) in RPBE. On average rev-vdW-DF2 put the 7 from the gas 0.56 eV (77%) too low, the 5 splittings on the surface 0.29 eV (31%) too low and the 3 recombinations 0.28 eV (22%) too high. In rev-vdW-DF2, 29 differences between them of over 0.2 eV (0.87 on average) were 58% off, and 86% had the right sign. So rev-vdW-DF2 missed our pass mark (0.2 eV and 25%, with differences under 50% off and 85% right in sign). RPBE met it. Trends between faces are barely tested. No measured case had a halogen, a precursor or a large ligand, or was on Mo or a silicide.", "A random 162 steps were searched again on PET-MAD alone, about three times as hard and from another seed. In rev-vdW-DF2 its top was over 0.1 eV lower (about 14% of a typical barrier) in 24, and that much higher in 11. Only 10 of the lower ones were converged saddles that lead to the products, and those were at most 0.5 eV lower.", "As a test of the program alone, VASP made r²SCAN+rVV10 single points on the same structures for 1099 steps of smaller fragments without spin. Its barriers differed from our DFT code's by a mean 0.004 eV (0.6% of their mean size), and by at most 0.03."], "outcome": "The top is a saddle that was converged on DFT's forces, with a negative curvature along its mode. DFT relaxations from its two sides gave the structures before and after it. Those could stop at 0.05 eV/Å, so either may be a shelf and no true minimum. The saddle's mode hardly changes the reacting C–H distance, so it's mainly another motion, such as a turn, a slide or an approach to the slab.", "top_above_the_reactants_eV": {"rev-vdW-DF2": 0.39, "r²SCAN+rVV10": 0.39, "optB88-vdW": 0.4, "RPBE": 0.33, "range": "0.07 eV, 19% of their mean size (0.01 eV without RPBE)"}, "reaction_energy_eV": {"rev-vdW-DF2": -0.78, "r²SCAN+rVV10": -0.88, "optB88-vdW": -0.69, "RPBE": -0.75, "range": "0.19 eV, 25% of their mean size (0.19 eV without RPBE)", "signs": "agree"}, "rates": {"about": "By transition-state theory, at kT/h over the highest in free energy of the top and the two sides, with no tunnelling, diffusion or count of equivalent paths. Where two fragments meet, a constant is per site, and is to be multiplied by both coverages. The adsorbate's atoms vibrate harmonically on a rigid slab, with imaginary modes and those under 50 cm⁻¹ raised to that, which understates the entropy of what is loosely bound.", "°C": [200, 300, 400], "forward": {"rev-vdW-DF2_zero_point_change_to_the_top_eV": -0.01, "rev-vdW-DF2_prefactor_over_the_top_at_300_°C_per_s": "8.6e+12", "log10_rate_constant_per_s": {"rev-vdW-DF2": [8.9, 9.6, 10.1], "r²SCAN+rVV10": [8.9, 9.6, 10.1], "optB88-vdW": [8.8, 9.6, 10.1], "RPBE": [9.5, 10.1, 10.6], "range": [0.7, 0.5, 0.5], "range_without_RPBE": [0.1, 0.0, 0.0]}}, "backward": {"rev-vdW-DF2_zero_point_change_to_the_top_eV": 0.11, "rev-vdW-DF2_prefactor_over_the_top_at_300_°C_per_s": "4.6e+12", "log10_rate_constant_per_s": {"rev-vdW-DF2": [-1.0, 1.4, 3.0], "r²SCAN+rVV10": [-2.1, 0.5, 2.3], "optB88-vdW": [-0.1, 2.1, 3.7], "RPBE": [-0.1, 2.2, 3.7], "range": [2.0, 1.7, 1.4], "range_without_RPBE": [2.0, 1.6, 1.4]}}}, "in_rev-vdW-DF2": {"apart": {"cyclo[C(CH(CH3)2)CHCH2C(CH3)CHCH]*": "C to 1 Ru (×5)", "cymene*": "C to 1 Ru (×6)", "H*": "H to 3 Ru"}, "along_the_path": {"before": {"eV_against_the_top_on_the_structures_mesh": -0.32, "parting_C23–H24_Å": 1.11, "bonded": "C to 1 Ru (×5)"}, "top": {"eV_against_the_top_on_the_structures_mesh": 0.0, "parting_C23–H24_Å": 1.12, "bonded": "C to 1 Ru (×5)"}, "after": {"eV_against_the_top_on_the_structures_mesh": -0.95, "parting_C23–H24_Å": 2.87, "bonded": "C to 1 Ru (×6); H to 3 Ru"}}, "at_the_top": {"bonds_to_the_slab_Å": {"C5–Ru(s)": [2.15], "C6–Ru(s)": [2.31], "C8–Ru(s)": [2.27], "C10–Ru(s)": [2.22], "C21–Ru(s)": [2.19]}, "own_bonds_Å": {"C1–C5": 1.52, "C5–C6": 1.46, "C6–C8": 1.42, "C8–C10": 1.47, "C10–C11": 1.53, "C11–C13": 1.54, "C11–C17": 1.52, "C10–C21": 1.43, "C5–C23": 1.52, "C21–C23": 1.51}, "bader_charge_e": -0.36, "bader_charges_e": {"C1": 0.01, "C5": -0.11, "C6": -0.11, "C8": -0.12, "C10": -0.1, "C11": 0.07, "C13": 0.02, "C17": 0.01, "C21": -0.13, "C23": -0.0}, "work_function_eV": {"clean": 5.2, "with_it": 4.3}, "d_band_centre_of_the_bonded_atoms_when_clean_eV": -1.37, "largest_move_of_a_slab_atom_Å": 0.18, "wavenumbers_cm-1": "152i 51 62 84 113 123 177 196 211 234 239 260 308 337 361 372 401 432 484 510 544 624 652 703 773 788 842 847 881 898 902 928 939 982 1001 1033 1061 1083 1106 1117 1124 1160 1217 1253 1260 1271 1317 1329 1344 1356 1359 1377 1383 1390 1407 1427 1431 1437 1443 1450 2650 2674 2802 2839 2871 2921 2935 2952 2963 3000 3015 3022 3027 3031 3044", "structure_Å": "C1 0.00 0.00 2.80; H2 0.31 -1.04 2.61; H3 -1.05 0.11 2.47; H4 0.03 0.15 3.89; C5 0.91 0.99 2.10; C6 0.39 2.35 1.99; H7 -0.66 2.50 2.23; C8 1.24 3.49 1.99; H9 0.80 4.45 2.26; C10 2.70 3.36 2.18; C11 3.35 4.54 2.91; H12 3.03 5.47 2.39; C13 2.81 4.59 4.35; H14 1.71 4.69 4.38; H15 3.24 5.45 4.89; H16 3.08 3.67 4.90; C17 4.87 4.51 2.95; H18 5.36 4.29 1.97; H19 5.27 5.47 3.31; H20 5.25 3.71 3.61; C21 3.25 2.04 2.21; H22 4.27 1.94 2.60; C23 2.38 0.84 2.49; H24 2.82 -0.07 2.02; H25 2.42 0.59 3.58; Ru(s) 1.46 0.55 0.07; Ru(s) 0.65 3.11 -0.17; Ru(s) 3.30 2.76 0.14"}}, "notes": ["Whatever has over nine atoms other than H is in a wider cell than the rest. Each energy is taken against its own cell's clean slab."], "run_times": ["a search for a fragment's poses with the learned potential PET-MAD (121 atoms): 838 s on 16 vCPUs (Intel Xeon).", "a search for a step's saddles with the learned potential PET-MAD (121 atoms): 2,559 s on 16 vCPUs (Intel Xeon).", "rev-vdW-DF2 search for a saddle and its ends in our DFT code, with the learned potential PET-MAD choosing the steps, 2 runs (121 atoms): 546 to 2,167 s each on 16 vCPUs (AMD EPYC, Intel Xeon).", "rev-vdW-DF2 relaxation of a slab in our DFT code (96 atoms): 107 s on 16 vCPUs (Intel Xeon).", "rev-vdW-DF2 single point on a slab in our DFT code, with a search for lower electronic states, 3 runs (96 to 121 atoms): 45 to 2,663 s each on 16 vCPUs (AMD EPYC, Intel Xeon).", "r²SCAN+rVV10 single point on a slab in our DFT code, with a search for lower electronic states, 2 runs (96 to 121 atoms): 422 to 956 s each on 16 vCPUs (Intel Xeon).", "optB88-vdW single point on a slab in our DFT code, with a search for lower electronic states, 2 runs (96 to 121 atoms): 58 to 290 s each on 16 vCPUs (AMD EPYC, Intel Xeon).", "RPBE single point on a slab in our DFT code, with a search for lower electronic states, 2 runs (96 to 121 atoms): 39 to 83 s each on 16 vCPUs (AMD EPYC, Intel Xeon).", "searches for saddles and their ends with a learned potential, and not DFT (121 atoms): 29 s on one shared H100.", "rev-vdW-DF2 force constants of an adsorbate by finite differences in our DFT code, 5 runs (121 atoms): 1,664 to 5,983 s each on 16 vCPUs (Intel Xeon)."]}